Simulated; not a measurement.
{"formula": "HgSbP", "space_group": "P3m1", "property": "electric field gradients and quadrupole couplings", "method": {"name": "r²SCAN+rVV10", "program": "dft", "known_error": "These runs use's own PAW data, which differ from the ground state's."}, "notes": ["The gradients are for atoms at rest. Vzz is the tensor's principal value of largest size. A coupling is the size of eQVzz/h, for the isotope's tabulated quadrupole moment Q (Stone, IAEA, INDC(NDS)-0833, 2021).", "Spin–orbit coupling is left out, which can move the gradients at and beside Hg and Sb. In our tests it moved some heavy elements' by next to nothing, and Bi's in Bi₂Se₃ by over half.", "We haven't compared a gradient at Hg with measurement, so the known error doesn't cover it."], "caution": "Some of these results are doubtful; see the notes after them.", "values": {"sites": {"Hg": {"Vzz_1e21_V_per_m2": -11.0, "asymmetry": 0.0, "Vzz_axis": "along c", "isotope": "201Hg", "quadrupole_coupling_size_MHz": 103, "highest_NQR_line_MHz": 51.3}, "Sb": {"Vzz_1e21_V_per_m2": -5.29, "asymmetry": 0.0, "isotope": "121Sb", "quadrupole_coupling_size_MHz": 69.5, "highest_NQR_line_MHz": 20.9}, "P": {"Vzz_1e21_V_per_m2": -0.39, "asymmetry": 0.0}}}, "structure": {"cell": {"a": 3.86, "c": 5.565}, "sites": [["Hg", "1a", 0, 0, 0], ["Sb", "1b", "1/3", "2/3", 0.4003], ["P", "1c", "2/3", "1/3", 0.658]], "relaxed_in": "r²SCAN+rVV10", "starting_structure": "a calculated one from the Alexandria database"}, "ground_state": {"method": "r²SCAN+rVV10", "program": "dft", "energy_above_hull_meV_per_atom": 122, "magnetic_order": "none"}, "notes_on_the_results": {"notes": ["At Sb and P, a coarser mesh of k-points may change the gradient by up to a quarter, or by 0.04 × 10²¹ V/m² where it is small.", "The remaining notes are on the crystal's structure and ground state.", "The crystal's relaxation moved far from the starting structure.", "The crystal's strongest bonds, judged by their lengths, formed layers before its relaxation, and now form a three-dimensional network."]}, "run_times": {"this_property": ["r²SCAN+rVV10 single point with electric field gradients (3 atoms, 16,820 k-points): 2.1 min on 4 vCPUs (Intel Xeon).", "r²SCAN+rVV10 single point with electric field gradients on a coarser k-mesh as a check (3 atoms, 6,480 k-points): 50 s on 4 vCPUs (Intel Xeon).", "Together these used 12 vCPU-minutes."]}}